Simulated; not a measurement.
{"formula": "CsAl(SeO4)2", "space_group": "P-3", "property": "refractive index and optical absorption", "method": {"name": "r²SCAN by independent particles, moved to HSE06's gap, without excitons, local fields, phonons or spin–orbit coupling", "program": "dft", "known_error": "In our tests on 54 crystals with direct gaps over 1.2 eV, it missed the refractive index measured below the gap by 3% on average, while Abbe numbers were about a quarter too high, and absorption near the edge was often only half the measured."}, "notes": ["The remaining notes are on the crystal's structure and ground state.", "The gap in r²SCAN is typically 20 to 30% too narrow, by our tests."], "values": {"refractive_index_at_long_wavelengths": 1.65, "electronic_permittivity": 2.71, "refractive_index_at_589_nm": 1.66, "refractive_index_at_589_nm_by_polarisation": {"across c": 1.67, "along c": 1.65}, "birefringence_at_long_wavelengths": 0.013, "birefringence_at_589_nm": 0.014, "abbe_number": 57, "onset_of_direct_absorption_at_1_per_μm_eV": 6.42, "onset_above_band_gap_eV": 0.54, "onset_of_direct_absorption_at_10_per_μm_eV": 6.91, "direct_absorption_at_589_nm_per_μm": 0, "efficiency_of_an_ideal_solar_cell_0.5_μm_thick_by_direct_absorption_percent": 0.0}, "structure": {"cell": {"a": 4.942, "c": 9.059}, "sites": [["Cs", "1a", 0, 0, 0], ["Al", "1b", 0, 0, 0.5], ["Se", "2d", "1/3", "2/3", 0.3186], ["O", "2d", "1/3", "2/3", 0.14], ["O", "6g", 0.0435, 0.3285, 0.3763]], "relaxed_in": "r²SCAN", "starting_structure": "a calculated one, made by putting other elements into a structure from the Materials Project or the Crystallography Open Database and relaxing it with the learned potential PET-OMat"}, "ground_state": {"method": "r²SCAN", "program": "dft", "energy_above_hull_meV_per_atom": 0, "magnetic_order": "none"}, "notes_on_the_results": {"notes": ["Every transition is moved up by 1.31 eV, which makes the least direct gap 5.99 eV, as in HSE06. The band gap in HSE06 is 5.88 eV, and without phonons nothing is absorbed between the two.", "The transition across r²SCAN's least direct gap, at Γ, is forbidden or nearly so: its Kane energy 2|p|²/m is under 0.01 eV. The first transition at that point whose mean Kane energy is 1 eV or more lies 0.72 eV higher.", "Direct absorption that is under 1 per μm, but can still matter in a thick piece, begins at the least direct gap of 5.99 eV.", "Some polarisation reaches 1 per μm at 6.33 eV, and at 6.70 eV all of them do, a spread of 0.36 eV. By axis, it is first reached at 6.33 eV across c and 6.70 eV along c.", "Up to 13 eV, the mean ε₂, smoothed by 0.1 eV, has 5 peaks, of which the lowest in energy and the most prominent are 2.1 at 7.7 eV, 2.3 at 8.3 eV, 2.9 at 10.0 eV and 3.4 at 11.7 eV.", "The onsets share the error of HSE06's gap. In our tests on crystals other than halides to which it gave 4 to 6 eV, HSE06 missed 14 measured band gaps by 0.4 eV on average, nearly always too narrow, and 28 edges of absorption by as much, either way."]}, "run_times": {"this_property": ["HSE06 single point (12 atoms, 32 k-points): 11 s on 16 vCPUs (AMD EPYC).", "r²SCAN single point with independent-particle optics (12 atoms, 108 k-points, 86 bands, k·p interpolation between the k-points): 35 s on 4 vCPUs (Intel Xeon).", "r²SCAN single point with independent-particle optics (12 atoms, 108 k-points, 1 k-point for the optics, 25 empty bands): 13 s on 4 vCPUs (Intel Xeon).", "Together these used 6.1 vCPU-minutes."]}}